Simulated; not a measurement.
{"formula": "Al17O21N3", "space_group": "P1", "property": "point defect", "of": {"defect": "S on N's site", "site": ["N", "1a", 0.4823, 0.2355, 0.5063]}, "method": {"name": "r²SCAN supercell at one k-point, searched from several starting structures in PBEsol, relaxed in VASP, given its energies by single points in our DFT code, corrected for its size, and set against HSE06's band edges", "program": "VASP 6.6.1 for the supercells' structures, with our DFT code for their energies, our DFT code for the band edges and the permittivity, and pydefect 0.10.1 for the correction", "known_error": "Twenty donors' levels were 0.15 eV from measured ones on average, but the seven deeper than 0.1 eV were 0.4 off and the worst 1.4; formation energies were 0.5 eV off for Schottky and Frenkel pairs, nearly all in halides, and a like calculation of neutral oxygen vacancies was 0.8 eV off. All those tests but the oxygen vacancies' had VASP's energies for the supercells, and not our DFT code's. The cells weren't relaxed again in our DFT code, which would usually change the energies only slightly."}, "notes": ["The remaining notes are on the crystal's structure and ground state.", "The gap in r²SCAN is typically 20 to 30% too narrow, by our tests."], "caution": "Some of these results are doubtful; see the notes after them.", "structure": {"cell": {"a": 5.656, "b": 7.923, "c": 9.643, "alpha": 66.24, "beta": 73, "gamma": 89.6}, "sites": [["Al", "1a", 0, 0, 0], ["Al", "1a", 0.0035, 0.9971, 0.5058], ["Al", "1a", 0.0824, 0.7012, 0.8335], ["Al", "1a", 0.1705, 0.1707, 0.6706], ["Al", "1a", 0.1809, 0.6571, 0.1637], ["Al", "1a", 0.2632, 0.6252, 0.5082], ["Al", "1a", 0.3358, 0.3366, 0.8489], ["Al", "1a", 0.3517, 0.3309, 0.3306], ["Al", "1a", 0.419, 0.0327, 0.1677], ["Al", "1a", 0.5026, 0.9963, 0.5072], ["Al", "1a", 0.5951, 0.9652, 0.8413], ["Al", "1a", 0.6521, 0.6619, 0.6833], ["Al", "1a", 0.6692, 0.6589, 0.1627], ["Al", "1a", 0.744, 0.3687, 0.505], ["Al", "1a", 0.8243, 0.3295, 0.8465], ["Al", "1a", 0.8287, 0.8228, 0.3447], ["Al", "1a", 0.9233, 0.294, 0.1779], ["O", "1a", 0.0096, 0.2475, 0.0021], ["O", "1a", 0.0145, 0.2391, 0.5029], ["O", "1a", 0.1456, 0.904, 0.1723], ["O", "1a", 0.1682, 0.4164, 0.1891], ["O", "1a", 0.1678, 0.4046, 0.6833], ["O", "1a", 0.1694, 0.9242, 0.6612], ["O", "1a", 0.3206, 0.089, 0.843], ["O", "1a", 0.3272, 0.0814, 0.3427], ["O", "1a", 0.338, 0.5754, 0.8327], ["O", "1a", 0.3429, 0.5828, 0.3256], ["O", "1a", 0.4944, 0.7577, 0.0202], ["O", "1a", 0.504, 0.2407, 0.9958], ["O", "1a", 0.6619, 0.4175, 0.6837], ["O", "1a", 0.6679, 0.4205, 0.1813], ["O", "1a", 0.6804, 0.9111, 0.6662], ["O", "1a", 0.6897, 0.9046, 0.1726], ["O", "1a", 0.8415, 0.0676, 0.3468], ["O", "1a", 0.8399, 0.5764, 0.8219], ["O", "1a", 0.8477, 0.5951, 0.326], ["O", "1a", 0.9982, 0.7589, 0.5003], ["O", "1a", 1.0001, 0.7455, 0.0138], ["N", "1a", 0.4823, 0.2355, 0.5063], ["N", "1a", 0.5239, 0.7585, 0.506], ["N", "1a", 0.8615, 0.0944, 0.8359]], "relaxed_in": "r²SCAN", "starting_structure": "a calculated one from the Materials Project"}, "values": {"host_band_gap_eV": 5.87, "stable_charges": [1, 0], "further_charges_may_be_stable": true, "transition_levels": [{"charges": "+1/0", "above_valence_band_eV": null, "below_conduction_band_eV": null}], "formation_energy_with_fermi_level_at_valence_band_top_eV": {"+1": -1.49, "0": null, "-1": 8.55}, "formation_energy_with_fermi_level_in_mid_gap_eV": 1.45, "growth_for_these_energies": {"favours_the_defect": "most", "chemical_potentials_from_elements_at_0_K_eV": {"S": -2.07, "N": -3.26}, "in_equilibrium_with": ["the phases into which the crystal would decompose, in its place", "elemental Al", "solid AlN from the Materials Project", "solid Al₂S₃ from the Materials Project"]}, "unpaired_electrons": {"+1": 0, "0": 1}}, "ground_state": {"method": "r²SCAN", "program": "our DFT code", "energy_above_hull_meV_per_atom": 52, "magnetic_order": "none"}, "notes_on_the_results": {"notes": ["Charges from +1 to −1 were calculated, in a supercell of 82 atoms whose images lie 9.6 Å apart. There, at one mean-value k-point, away from Γ, VASP relaxed 13 defect structures with PBEsol, and then, with r²SCAN, the best at each charge that the defect held. A relaxation stops, often at its first step in the second functional, once it is predicted to gain under 4 meV more in the first or 8 meV in the second, and that gain is counted. One that runs out of steps may have up to 50 meV left. The size correction (after Kumagai and Oba) uses a static permittivity of 8.9 to 9.5 by axis. Of three sites it is on the one that is lowest at a charge of +1, by 0.26 and 0.26 eV in PBEsol. Its other charges were started only there, and on another site its levels may differ.", "Aligned by the mean electrostatic potential, HSE06's valence-band top lies 0.80 eV below r²SCAN's, and its conduction-band bottom 0.07 eV above r²SCAN's, whose gap is 4.99 eV with the supercell's settings. Unless it is said below, a deep level stays put while those edges move, so its depth changes by that edge's shift.", "The formation energies and levels are from single points in our DFT code with r²SCAN, at the same k-point, on the structures that VASP relaxed: the perfect cell's and the defect's at charges of +1, 0 and −1, and also as the trapped electron distorts it. The elements' energies are our DFT code's too, as the chemical potentials are. The structures, the spins, the orbitals that decide which states count and the relaxation that follows a capture are VASP's. So are r²SCAN's own gap and band edges above.", "It isn't known whether the defect can turn negative.", "At a charge of +1, it has 4 Al at 2.12 to 2.23 Å, where N had 4 Al at 1.82 to 1.92 Å. At a charge of 0 the defect has the localised electron. 25% of its orbital is on one Al, with 53% in all on six O and 10% on another Al nearby. The first Al's 3 bonds to O, of 1.78 Å, lengthen by 0.06 Å, and its bond to S, of 2.12 Å, lengthens by 0.12 Å. The Al moves 0.22 Å relative to those neighbours.", "These energies put the crystal 52 meV per atom above its competing phases of other formulas, so it is taken as level with them, which narrows the chemical potentials' range or fixes them.", "The following capture's numbers are only for information, and aren't settled, since the energy of one of its two charges isn't. At a charge of 0 the defect can capture a hole from the valence-band top, which frees 4.01 eV. The atoms then move, by 2.1 amu^½ Å in mass-weighted distance, and give 2.12 eV to phonons, so the emission peaks at 1.89 eV. Of that relaxation, 0.41 eV is the correction for the cell's size, mostly for the ions' polarisation beyond it. The motion and its forces are only those within the cell. By the forces that set off that motion, the phonons' mean energy is 77 meV, and so the Huang–Rhys factor is 27. That makes the band 0.95 eV wide at half its height in the cold, and 1.00 eV at 300 K. The two states' parabolas cross 0.42 eV up, which is the classical barrier to capture without light. Any error in HSE06's gap passes into these energies.", "At a charge of 0 the electron is loosely trapped. In our tests such ones came out up to 1.1 eV deeper than in HSE06, so that charge's energy and levels aren't settled.", "These numbers aren't settled, and are only for information. With the Fermi level at the valence-band top, the formation energy came out at 2.52 eV at a charge of 0. A localised carrier's energy is from an orbital of the distorted cell without it, and moves with its band edge from r²SCAN to HSE06. Counted from the valence-band top, the runs put the level (+1/0) at 4.01 eV.", "N₂ and O₂ are taken as no richer than at 1000 K and 1 bar, and all else is at 0 K. With the Fermi level less than 1.49 eV above the valence-band top its energy is below zero, so it would form until it had pushed the Fermi level back. No growth is in equilibrium with so unstable a crystal. Its own atoms' chemical potentials are on average 0.05 eV higher than those that are used, and one element's may be many times that, which would shift the formation energies, but not the levels. The supercell's shape and volume were held, and the strain around this S reaches its images, so the formation energies may be too high or too low.", "Only the nearest neighbours are listed, so longer bonds may be left out. HSE06 often makes so wide a gap too narrow, by a few tenths of an eV or, in the widest, by over 2 eV, so levels may lie further from one edge or both than is given, and one just inside the true gap may be missed. The edges' error also passes into the formation energies of charged states, and of those with a shallow or localised carrier."]}, "run_times": {"this_property": ["Our DFT code, r²SCAN single point (41 atoms, 36 k-points): 31 s on 4 vCPUs (Intel Xeon 6975P-C).", "Our DFT code, HSE06 single point with band energies (41 atoms, 16 k-points, bands at 2 k-points): 3.2 min on 16 vCPUs (AMD EPYC).", "Our DFT code, r²SCAN single point with band energies (41 atoms, 54 k-points, bands at 4 k-points): 38 s on 4 vCPUs (AMD EPYC 9R45).", "Our DFT code, r²SCAN DFPT Γ-point phonons, permittivity and Born charges with their ground state (41 atoms, 36 k-points, further k-points of its own for the field's response): 2.4 min on 16 vCPUs (AMD EPYC).", "pydefect, finite-size charge corrections, 18 runs: 2 to 3 s each on 4 vCPUs, summing to 46 s.", "Our DFT code, r²SCAN single point, 5 runs (82 atoms, 1 k-point): from 15 s (charged cell) to 37 s on 4 vCPUs (Intel Xeon), summing to 1.9 min.", "Our DFT code, r²SCAN single point with band energies (41 atoms, 54 k-points, bands at 12 k-points): 64 s on 4 vCPUs (Intel Xeon).", "Its runs, timed or not, include those on the perfect crystal, and any on an element, but not those behind its hull of competing phases."]}}